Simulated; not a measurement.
{"formula": "Sr2Cr3As2O2", "space_group": "I4/mmm", "property": "magnetic moments under pressure", "method": {"name": "r²SCAN, from cells of slightly less and more volume with the shape and atoms relaxed, at 0 K", "program": "dft", "known_error": "In our tests of r²SCAN on three strongly magnetic metals, the net moment's fall with pressure was within 12% of the measured one in two of them, but three times too small in YFe₂, and in 29 crystals whose d ln m/d ln V was 1 or more, another meta-GGA found no magnetic order in half, and typically differed by a factor of two in the rest."}, "notes": ["r²SCAN can give V, Cr or Mn moments that are too large, or that the real metal lacks, and may then make it far too soft. In one test, on ten metals in which a third or more of the atoms were of those elements and had at least 1 μB, three bulk moduli were 24 to 43% below the measured ones, and the rest within 18%.", "The remaining notes are on the crystal's structure and ground state.", "r²SCAN can give a metal moments that are too large, or that the real one lacks, and can choose the wrong order.", "r²SCAN's large moments on Cr made several metals' volumes over 5% too large in our tests."], "structure": {"cell": {"a": 4.043, "c": 18.728}, "sites": [["Sr", "4e", 0, 0, 0.4118], ["Cr", "2a", 0, 0, 0], ["Cr", "4d", 0, 0.5, 0.25], ["As", "4e", 0, 0, 0.1678], ["O", "4c", 0, 0.5, 0]], "relaxed_in": "r²SCAN", "starting_structure": "a calculated one from the Open Quantum Materials Database"}, "values": {"log_moment_slope_with_log_volume": 0.42, "hydrostatic_bulk_modulus_GPa": 68.4}, "ground_state": {"method": "r²SCAN", "program": "dft", "energy_above_hull_meV_per_atom": 0, "magnetic_order": "antiferromagnetic"}, "notes_on_the_results": {"notes": ["With 2% less and more volume (steps of 0.02 in ln V), and the shape and atoms relaxed, in the same magnetic order, the pressure changes by +1.41 and −1.33 GPa, which is a bulk modulus of 68.4 GPa. Each 1% of volume changes a by 0.15% and c by 0.69%.", "The integral of the spin density's size, which is 1.24 μB per atom, changes by −0.85% when squeezed and by +0.82% when stretched, so d ln m/d ln V is 0.42."]}, "run_times": {"this_property": ["r²SCAN relaxation in a fixed cell, 8 runs (18 atoms, 288 k-points, spin-polarised): from 24 s to 49 s (both of those: 2 steps) on 16 vCPUs, summing to 5.0 min."]}}